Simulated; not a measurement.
{"formula": "Ba2CaYTe4", "space_group": "P2/m", "property": "orbital make-up of the electronic states", "method": {"name": "r²SCAN+rVV10, with Löwdin's projections of the states", "program": "our DFT code", "known_error": "In our tests on 61 crystals, our DFT code and VASP agreed within 0.05 eV on a centre and 1 point on a share nine times in ten, but another choice of orbitals often changes a share by 10 to 60% of itself, and typically moves a centre by 0.1 eV, or by 0.3 for an early metal's d and 0.7 for a metal's p."}, "notes": ["Our DFT code projects the states on free atoms' orbitals, made orthogonal by Löwdin's method, and our own script averages over energy, so counts and shares are approximate.", "A shell's centre is the mean energy of the middle 80% of its filled states, over all its element's atoms, and its marks are the means around their 10% and 90% points. Its count includes its share of the bonds, so a formally empty shell has one too.", "Energies are from the Fermi level, and states are counted down to −17 eV. A shell may have gaps between its marks, so its centre is a mean and needn't be a level. Weight in a distant band can pull a mark far out, and the centre too.", "Densities of states are of both spins, and are converged to about 5%, except beside narrow peaks and in dips. Those at the Fermi level are averaged over about 0.1 eV, so beside a steep edge they take in its tail.", "The rest of the states lies in shells that aren't named, such as most elements' outer s, or in no orbital, as between the atoms. Most metals' empty p shells aren't projected on, so their neighbours' counts and shares take in part of that weight.", "The empty d shells of Ba and Ca are projected on for the shares, and not for the counts.", "The d shells of Ba, Ca and Y are wide enough to take in part of the neighbours' states, so their weight in the filled states and at the Fermi level can be too high.", "These states are calculated without spin–orbit coupling, which would split Ba 5p and Te 5p."], "values": {"filled_shells": {"Ba 5p": {"electrons_per_atom": 6.0, "centre_eV": -14.76, "lower_mark_eV": -15.0, "upper_mark_eV": -14.0}, "Y 4d": {"electrons_per_atom": 2.0, "centre_eV": null, "lower_mark_eV": null, "upper_mark_eV": -0.2}, "Te 5s": {"electrons_per_atom": 1.8, "centre_eV": -12.01, "lower_mark_eV": -12.8, "upper_mark_eV": -11.8}, "Te 5p": {"electrons_per_atom": 5.2, "centre_eV": -3.68, "lower_mark_eV": -4.8, "upper_mark_eV": -2.9}}, "states_at_the_fermi_level_per_eV_per_atom": 0.28, "mean_states_per_eV_per_atom_in_ranges_from_the_fermi_level": {"−1.5 to 0 eV": 0.083, "−0.3 to 0 eV": 0.25, "0 to 0.3 eV": 0.39, "0 to 1.5 eV": 0.61}, "shares_at_the_fermi_level_percent": {"Ba 5d": 40, "Y 4d": 39, "Ca 3d": 8, "Te 5p": 7, "the rest": 6}, "states_at_the_fermi_level_per_eV_per_atom_of_its_element": {"Ba 5d": 0.45, "Ca 3d": 0.18, "Y 4d": 0.89, "Te 5s": 0.002, "Te 5p": 0.038}}, "structure": {"cell": {"a": 8.011, "b": 4.613, "c": 8.191, "beta": 108.94}, "sites": [["Ba", "1a", 0, 0, 0], ["Ba", "1e", 0.5, 0.5, 0], ["Ca", "1f", 0, 0.5, 0.5], ["Y", "1g", 0.5, 0, 0.5], ["Te", "2m", 0.2446, 0, 0.7194], ["Te", "2n", 0.2647, 0.5, 0.282]], "relaxed_in": "r²SCAN+rVV10", "starting_structure": "a calculated one from the Alexandria database"}, "ground_state": {"method": "r²SCAN+rVV10", "program": "our DFT code", "energy_above_hull_meV_per_atom": 27, "magnetic_order": "none"}, "notes_on_the_results": {"notes": ["Part of Y 4d lies far down, among the s bands, which pull its lower mark down to −9.4 eV, and can pull its centre too, which comes out at −3.54 eV, so neither is given as a value.", "Within 1.5 eV of the Fermi level the density of states, per eV and atom and averaged over about 0.1 eV, is highest (1.08) at the upper end of that range. Unaveraged, it is under 0.002, as in a gap or a very light band, from about −2.24 to −0.74 eV."]}, "run_times": {"this_property": ["Our DFT code, r²SCAN+rVV10 single point with density of states, 2 runs (8 atoms, 200 k-points, 1,134-point k-mesh for the density of states): 46 to 51 s each on 16 vCPUs (AMD EPYC).", "Of these, the runs added for the analysis of the shells (methods run: r²SCAN+rVV10) used 14 vCPU-minutes.", "Of these, the runs added for the analysis of the Fermi level (methods run: r²SCAN+rVV10) used 12 vCPU-minutes.", "A calculation may also rest on runs that weren't added for it."]}}